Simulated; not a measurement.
{"material": "HfO2 with Y on 6.25% of the cation sites and compensating vacancies on 1.56% of the O sites, as a (111) film at -2% biaxial strain", "series": ["Fluorite oxides with 2 Y on cation sites and 1 anion vacancy, in a cell of 32 formula units, as a (111) film at -2% strain: the host changes", "HfO2 with 2 X on cation sites and 1 anion vacancy, in a cell of 32 formula units, as a (111) film at -2% strain: the element X changes", "HfO2 with 2 Y on cation sites and 1 anion vacancy, in a cell of 32 formula units, as a (111) film: the strain changes", "HfO2 with 2n Y on cation sites and n anion vacancies, in a cell of 32 formula units, as a (111) film at -2% strain: the number n changes"], "method": "Plane-wave PAW DFT in our DFT code, with static nuclei, in a neutral periodic cell of 32 formula units, Hf30Y2O63. Structures were searched with the learned potential PET-MAD, which also proposed the steps, and relaxed on r²SCAN+rVV10's forces at the k-point (¼, ¼, ¼). Values in r²SCAN, PBEsol and LDA are each relaxed again in that functional, on its own lattice, and HSE06's are single points on the r²SCAN+rVV10 structures. Energies, gaps and charges are taken on four k-points that include Γ, after a search for lower electronic states, which also tries spin in the main method, and in the others if the gap is narrow. A gap is between the last filled and the first empty level there, a defect's included. The smooth cutoff is centred at 570 eV, or 510 eV in HSE06. The film is a bulk cell with no surfaces, whose plane is held at this strain from the same composition's stress-free polar phase (positive is tensile). It can stretch and shear out of that plane. The polar phase's long axis is a, its polar and spacer layers alternate along b, and its polar axis is c. Space groups are those of the pure oxides. The starting state was tested for a plateau by relaxing its atoms further, towards 0.001 eV/Å, and then its cell if they moved, and any fall of over 0.5 meV per formula unit was kept. The reversed states and any minimum on a route weren't tested so. The cations are in one fixed quasi-random arrangement. Coordinations are Hoppe's effective ones, with their weighted bond lengths. The dopants' and vacancies' sites aren't searched again in the reversed state, so it can differ in energy. Uniform reversal is a climbing elastic band on which the rows of anions along c are held in step, as is the ions' net shift along a and b. The atoms are otherwise free. A barrier is its top over the starting state. That top wasn't tested for a second unstable direction, so a lower way may lie beside it. The polarisation is half the charge that a reversal moves along c, by Berry phases. Those phases, and the images' and the reversed state's energies, are at (¼, ¼, ¼). The steepest slope is the field along c at which the band's own path would run downhill throughout. Nothing is relaxed in a field, so it only estimates the intrinsic coercive field. Real films switch by nuclei and moving walls, at lower fields. The free path holds no atoms, and its barrier depends on the cell's size. It was searched with PET-MAD, on which its way between the saddles rests. The other methods have only the saddle that is highest in the main one.", "known_errors": ["The checks against measurements give mean differences, for r²SCAN+rVV10 unless another method is named. Our marks were set beforehand. A value's is in brackets, and changes between compositions or stresses have to be within 50% of their size, with 80% going the right way.", "The polarisation by the tetragonal route, against spontaneous ones inferred from Y-doped HfO2 films: 12% off on 3 values (mark 20%). This met our marks.", "That polarisation, against √3 times the remanent one of (111) HfO2 films with Ce, Y or Zr: 2.1 times as large on 5 values (mark 20%); the changes are 46% off; 2 of 2 go the right way. This missed our marks. A remanent value counts only the part of a film that is polar and switches.", "The steepest slope of a uniform reversal's energy against its polarisation, on the route where it's least, against the coercive fields along c of (111) HfO2 films with Ce, Y or Zr: 7.7 times as large on 5 values (mark 50%). This missed our marks. Films switch by nuclei and moving walls.", "Barriers have no measured values. Other dopants weren't checked, nor the effects of vacancies or strain.", "VASP's r²SCAN+rVV10 differs by 4% on 22 barriers (of 74 meV per formula unit on average).", "In undoped crystals, on 24 barriers (of 106 meV per formula unit on average), the differences from the RPA are 5% for r²SCAN+rVV10, 7% for r²SCAN, 5% for PBEsol, 9% for LDA and 12% for HSE06.", "The free path is searched twice, the second time harder, and the lower sound one is kept. ", "Our DFT code warns that the Berry phases' mesh is coarse, but 2×2×4 k-points changed 15 polarisations by 0.3% at most.", "Another quasi-random arrangement of the dopants changed 48 uniform barriers by 11% on average, and 37 meV per formula unit at most."], "starting_state": {"r²SCAN+rVV10": {"a_b_c_A": [5.194, 5.0, 5.051], "angles_deg": [88.3, 88.5, 88.6], "volume_per_cation_site_A3": 32.76, "by_element": {"Y": {"coordination": 6.4, "bond_A": 2.238, "bader_charge_e": 2.23}, "Hf": {"coordination": 6.7, "bond_A": 2.115, "bader_charge_e": 2.72}, "O": {"coordination": 3.4, "bond_A": 2.119, "bader_charge_e": -1.37}}, "mean_anion_shifts_from_fluorite_A": {"tetragonal_along_a": 0.334, "polar_along_c": 0.28, "antipolar_along_c": 0.278}, "mean_stress_in_the_plane_GPa": -8.2}, "gap_eV": {"r²SCAN+rVV10": 3.77, "HSE06": 4.88}}, "uniform_reversal": {"by the tetragonal structure": {"motion": "The threefold oxygens go back through their fluorite sites, and the same layers end polar.", "barrier_meV_per_formula_unit": {"r²SCAN+rVV10": 57.2, "r²SCAN": 54.1, "PBEsol": 51.7, "LDA": 51.0, "HSE06": 45.5}, "polarisation_uC_per_cm2": {"r²SCAN+rVV10": 52.2, "r²SCAN": 50.6, "PBEsol": 52.5, "LDA": 54.5}, "steepest_slope_as_a_field_there_and_back_MV_per_cm": {"r²SCAN+rVV10": [12.6, 10.5], "r²SCAN": [12.0, 10.4], "PBEsol": [11.7, 10.3], "LDA": [11.7, 9.9]}, "reversed_state's_energy_meV_per_formula_unit": {"r²SCAN+rVV10": 20.8, "r²SCAN": 20.4, "PBEsol": 18.4, "LDA": 18.9}, "r²SCAN+rVV10": {"band": "It began as a straight one by the undistorted tetragonal structure, since a band by way of the relaxed tetragonal minimum was higher.", "polarisation_normal_to_the_film_uC_per_cm2": 31.1, "anions'_mean_travel_against_the_cations_A": 0.555, "effective_charge_of_an_anion_over_that_travel_e": -1.95, "images": {"charge_switched_uC_per_cm2": [0.0, 6.1, 12.9, 21.3, 31.8, 41.0, 51.4, 63.9, 76.3, 83.5, 91.1, 98.0, 104.4], "energy_meV_per_formula_unit": [0.0, 7.1, 23.8, 41.4, 48.9, 45.6, 43.2, 50.9, 57.4, 53.8, 41.2, 26.9, 20.8], "largest_force_left_eV_per_A": 0.04}}, "top": {"r²SCAN+rVV10": {"a_b_c_A": [5.212, 5.045, 5.051], "angles_deg": [87.8, 88.3, 88.0], "volume_per_cation_site_A3": 33.15, "by_element": {"Y": {"coordination": 6.5, "bond_A": 2.24, "bader_charge_e": 2.23}, "Hf": {"coordination": 6.4, "bond_A": 2.116, "bader_charge_e": 2.73}, "O": {"coordination": 3.3, "bond_A": 2.123, "bader_charge_e": -1.37}}, "mean_anion_shifts_from_fluorite_A": {"tetragonal_along_a": 0.283, "polar_along_c": -0.12, "antipolar_along_c": -0.101}, "mean_stress_in_the_plane_GPa": -5.3}, "gap_eV": {"r²SCAN+rVV10": 4.28, "HSE06": 5.41}}}, "with the layers changing roles": {"motion": "The spacer layers turn polar as the polar ones turn into spacers. Halfway is the Pbcn structure, or the tetragonal one where the antipolar shift vanishes.", "barrier_meV_per_formula_unit": {"r²SCAN+rVV10": 60.3, "r²SCAN": 59.1, "PBEsol": 55.8, "LDA": 54.3, "HSE06": 51.1}, "polarisation_uC_per_cm2": {"r²SCAN+rVV10": 53.1, "r²SCAN": 51.4, "PBEsol": 53.5, "LDA": 55.6}, "steepest_slope_as_a_field_there_and_back_MV_per_cm": {"r²SCAN+rVV10": [12.0, 10.6], "r²SCAN": [11.2, 10.1], "PBEsol": [11.2, 9.6], "LDA": [11.3, 9.4]}, "reversed_state's_energy_meV_per_formula_unit": {"r²SCAN+rVV10": 17.8, "r²SCAN": 18.2, "PBEsol": 18.7, "LDA": 19.8}, "antipolar_shift_near_halfway_A": {"r²SCAN+rVV10": 0.01, "r²SCAN": 0.01, "PBEsol": 0.01, "LDA": 0.01}, "r²SCAN+rVV10": {"polarisation_normal_to_the_film_uC_per_cm2": 31.6, "anions'_mean_travel_against_the_cations_A": 0.564, "effective_charge_of_an_anion_over_that_travel_e": -1.96, "images": {"charge_switched_uC_per_cm2": [0.0, 6.8, 12.9, 19.1, 25.5, 31.8, 39.4, 49.2, 62.4, 76.0, 86.4, 96.7, 106.1], "energy_meV_per_formula_unit": [0.0, 8.5, 23.3, 36.5, 45.1, 47.9, 45.7, 41.6, 50.4, 60.4, 52.0, 31.1, 17.8], "largest_force_left_eV_per_A": 0.05}}, "top": {"r²SCAN+rVV10": {"a_b_c_A": [5.193, 5.04, 5.05], "angles_deg": [87.9, 88.5, 88.2], "volume_per_cation_site_A3": 33.0, "by_element": {"Y": {"coordination": 6.8, "bond_A": 2.259, "bader_charge_e": 2.24}, "Hf": {"coordination": 6.4, "bond_A": 2.115, "bader_charge_e": 2.73}, "O": {"coordination": 3.3, "bond_A": 2.123, "bader_charge_e": -1.37}}, "mean_anion_shifts_from_fluorite_A": {"tetragonal_along_a": 0.275, "polar_along_c": -0.116, "antipolar_along_c": 0.107}, "mean_stress_in_the_plane_GPa": -6.2}, "gap_eV": {"r²SCAN+rVV10": 4.18, "HSE06": 5.3}}}, "across the cation planes": {"motion": "The threefold oxygens go on through a plane of cations, by the Pbcm structure. That moves charge the opposite way to the other two routes.", "barrier_meV_per_formula_unit": {"r²SCAN+rVV10": 150.7, "r²SCAN": 163.5, "PBEsol": 152.4, "LDA": 149.1, "HSE06": 177.3}, "polarisation_uC_per_cm2": {"r²SCAN+rVV10": 66.2, "r²SCAN": 67.4, "PBEsol": 66.2, "LDA": 66.1}, "steepest_slope_as_a_field_there_and_back_MV_per_cm": {"r²SCAN+rVV10": [17.0, 16.2], "r²SCAN": [17.8, 17.5], "PBEsol": [17.4, 16.9], "LDA": [17.7, 17.1]}, "reversed_state's_energy_meV_per_formula_unit": {"r²SCAN+rVV10": 8.6, "r²SCAN": 9.0, "PBEsol": 8.7, "LDA": 8.6}, "r²SCAN+rVV10": {"polarisation_normal_to_the_film_uC_per_cm2": 39.4, "anions'_mean_travel_against_the_cations_A": 0.677, "effective_charge_of_an_anion_over_that_travel_e": -2.03, "images": {"charge_switched_uC_per_cm2": [0.0, 6.8, 15.9, 29.0, 46.3, 65.9, 85.5, 102.7, 116.2, 125.7, 132.4], "energy_meV_per_formula_unit": [0.0, 8.1, 37.9, 80.5, 129.1, 150.8, 131.5, 86.1, 41.3, 15.5, 8.6], "largest_force_left_eV_per_A": 0.05}}, "top": {"r²SCAN+rVV10": {"a_b_c_A": [5.231, 4.958, 4.969], "angles_deg": [89.7, 89.0, 88.7], "volume_per_cation_site_A3": 32.21, "by_element": {"Y": {"coordination": 6.2, "bond_A": 2.258, "bader_charge_e": 2.23}, "Hf": {"coordination": 6.1, "bond_A": 2.103, "bader_charge_e": 2.71}, "O": {"coordination": 3.1, "bond_A": 2.098, "bader_charge_e": -1.36}}, "mean_anion_shifts_from_fluorite_A": {"tetragonal_along_a": 0.359, "polar_along_c": 0.609, "antipolar_along_c": 0.61}, "mean_stress_in_the_plane_GPa": -6.2}, "gap_eV": {"r²SCAN+rVV10": 3.74, "HSE06": 4.79}}}}, "easiest_uniform_route": {"r²SCAN+rVV10": "by the tetragonal structure", "r²SCAN": "by the tetragonal structure", "PBEsol": "by the tetragonal structure", "LDA": "by the tetragonal structure", "HSE06": "by the tetragonal structure"}, "lowest_free_path_found": {"search": "PET-MAD relaxed 14 paths, towards 3 reversed states. The one that was kept, by its r²SCAN+rVV10 top, began as the route across the cation planes, taken by single rows of oxygen. It has 6 high summits in PET-MAD, of which r²SCAN+rVV10 refined 1.", "barrier_meV_per_formula_unit": {"r²SCAN+rVV10": 36.3, "r²SCAN": 36.5, "PBEsol": 33.3, "LDA": 35.6, "HSE06": 35.7}, "PET-MAD": {"deepest_well_on_the_way_under_both_polar_states_meV_per_formula_unit": 11}, "r²SCAN+rVV10": {"barrier_eV_per_cell": 1.16, "barrier_over_the_lowest_uniform_one": 0.63, "rows_of_oxygen_at_the_top": {"under a fifth of the way": 4, "on their way": 4, "over four fifths of the way": 0}}, "top": {"r²SCAN+rVV10": {"a_b_c_A": [5.167, 5.027, 5.096], "angles_deg": [87.6, 88.3, 88.7], "volume_per_cation_site_A3": 33.03, "by_element": {"Y": {"coordination": 6.3, "bond_A": 2.241, "bader_charge_e": 2.23}, "Hf": {"coordination": 6.6, "bond_A": 2.117, "bader_charge_e": 2.72}, "O": {"coordination": 3.4, "bond_A": 2.119, "bader_charge_e": -1.36}}, "mean_anion_shifts_from_fluorite_A": {"tetragonal_along_a": 0.329, "polar_along_c": 0.419, "antipolar_along_c": 0.422}, "mean_stress_in_the_plane_GPa": -5.1}, "gap_eV": {"r²SCAN+rVV10": 3.69, "HSE06": 4.77}}}, "changes": {"from": "HfO2 with Y on 6.25% of the cation sites and compensating vacancies on 1.56% of the O sites, as a (111) film at 0% biaxial strain", "the barrier to uniform reversal by the tetragonal structure, in meV per formula unit": {"r²SCAN+rVV10": -11.7, "r²SCAN": -15.1, "PBEsol": -12.1, "LDA": -9.9, "HSE06": -19.4, "methods_agree_on_the_sign": "yes"}, "the barrier to uniform reversal with the layers changing roles, in meV per formula unit": {"r²SCAN+rVV10": -5.0, "r²SCAN": -5.7, "PBEsol": -5.0, "LDA": -4.4, "HSE06": -10.4, "methods_agree_on_the_sign": "yes"}, "the barrier to uniform reversal across the cation planes, in meV per formula unit": {"r²SCAN+rVV10": -14.4, "r²SCAN": -12.7, "PBEsol": -12.7, "LDA": -14.9, "HSE06": -14.1, "methods_agree_on_the_sign": "yes"}, "the barrier on the lowest free path found, in meV per formula unit": {"r²SCAN+rVV10": -15.6, "r²SCAN": -7.7, "PBEsol": -7.7, "LDA": -13.5, "HSE06": -5.5, "methods_agree_on_the_sign": "yes"}, "the polarisation that reverses by the tetragonal structure, in μC/cm²": {"r²SCAN+rVV10": 3.2, "r²SCAN": 3.2, "PBEsol": 2.9, "LDA": 2.8, "methods_agree_on_the_sign": "yes"}, "the polarisation that reverses across the cation planes, in μC/cm²": {"r²SCAN+rVV10": -1.3, "r²SCAN": -1.1, "PBEsol": -0.9, "LDA": -0.9, "methods_agree_on_the_sign": "yes"}}, "r²SCAN+rVV10_structure_at_the_top_by_the_tetragonal_structure": {"cell_A": [[10.42, 0.221, 0.157], [0.14, 10.089, 0.157], [0.14, 0.221, 10.099]], "fractional_positions": {"Y": "0.9890 0.0033 0.0247; 0.2506 0.5068 0.2816", "Hf": "0.9895 0.0062 0.5288; 0.0091 0.2449 0.2768; 0.0048 0.2516 0.7797; 0.9942 0.5067 0.0300; 0.9898 0.5028 0.5249; 0.0069 0.7484 0.2727; 0.0103 0.7433 0.7801; 0.2575 0.0053 0.2781; 0.2602 0.0003 0.7785; 0.2356 0.2334 0.0142; 0.2377 0.2450 0.5311; 0.2612 0.5057 0.7859; 0.2472 0.7535 0.0318; 0.2376 0.7427 0.5292; 0.4992 0.0027 0.0155; 0.4877 0.0009 0.5201; 0.5100 0.2361 0.2802; 0.4939 0.2485 0.7683; 0.5129 0.5152 0.0095; 0.4892 0.4979 0.5162; 0.5089 0.7396 0.2768; 0.4966 0.7461 0.7600; 0.7651 0.0095 0.2842; 0.7612 0.0196 0.7790; 0.7347 0.2530 0.0334; 0.7450 0.2544 0.5321; 0.7630 0.5083 0.2815; 0.7654 0.5200 0.7807; 0.7411 0.7593 0.0278; 0.7465 0.7552 0.5273", "O": "0.1398 0.1198 0.1518; 0.1064 0.1114 0.3981; 0.1431 0.1058 0.6469; 0.1175 0.1230 0.8960; 0.1113 0.3682 0.1322; 0.1514 0.3527 0.3880; 0.0832 0.3555 0.6275; 0.1587 0.3597 0.8742; 0.1388 0.6232 0.1436; 0.1041 0.6222 0.4060; 0.1455 0.6073 0.6529; 0.1129 0.6133 0.9012; 0.0999 0.8612 0.1369; 0.1696 0.8582 0.3781; 0.0818 0.8532 0.6242; 0.1600 0.8571 0.8768; 0.3871 0.1600 0.1445; 0.3552 0.1316 0.4009; 0.3934 0.1249 0.6512; 0.3583 0.1246 0.8954; 0.4116 0.3829 0.3757; 0.3378 0.3765 0.6391; 0.4020 0.3808 0.9056; 0.3983 0.6239 0.1446; 0.3626 0.6398 0.4039; 0.3953 0.6204 0.6509; 0.3622 0.6322 0.8975; 0.3383 0.9029 0.1212; 0.4190 0.8948 0.3703; 0.3381 0.8764 0.6322; 0.4125 0.8857 0.8774; 0.6394 0.1086 0.1501; 0.6122 0.1082 0.4033; 0.6401 0.1239 0.6522; 0.6032 0.1461 0.9034; 0.5695 0.3591 0.1295; 0.6631 0.3546 0.3736; 0.5865 0.3644 0.6307; 0.6587 0.3952 0.8943; 0.6492 0.6121 0.1450; 0.6097 0.6082 0.3990; 0.6464 0.6222 0.6501; 0.6129 0.6471 0.8963; 0.5786 0.8504 0.1222; 0.6664 0.8510 0.3660; 0.5866 0.8614 0.6219; 0.6559 0.8973 0.8939; 0.8833 0.1461 0.1547; 0.8586 0.1386 0.4026; 0.8964 0.1439 0.6484; 0.8512 0.1515 0.8950; 0.8383 0.3950 0.1262; 0.9114 0.3922 0.3794; 0.8323 0.3990 0.6301; 0.9179 0.4025 0.8760; 0.8958 0.6362 0.1503; 0.8557 0.6359 0.3987; 0.8979 0.6434 0.6467; 0.8607 0.6428 0.9008; 0.8341 0.8870 0.1361; 0.9175 0.8942 0.3788; 0.8251 0.9080 0.6173; 0.9061 0.8925 0.8631"}}, "run_times": ["tighter r²SCAN+rVV10 relaxations of the phases in our DFT code, 5 runs (95 atoms): 62 to 303 s each on 8 vCPUs (AMD EPYC 9755, Intel Xeon, Intel Xeon 6975P-C).", "one route's r²SCAN+rVV10 relaxations and elastic bands in our DFT code, with starts and steps from PET-MAD, 4 runs (95 atoms): 654 to 1,922 s each on 8 vCPUs (AMD EPYC 9755, Intel Xeon 6975P-C).", "a search for paths with PET-MAD, and its r²SCAN+rVV10 saddles in our DFT code, 2 runs (95 atoms): 1,323 to 1,539 s each on 16 vCPUs (AMD EPYC 9755, Intel Xeon 6975P-C).", "r²SCAN+rVV10 single points in our DFT code, with a search for lower electronic states and Bader charges (95 atoms): 2,276 s on 8 vCPUs (AMD EPYC 9755).", "the phases, bands and saddle relaxed again in r²SCAN, in our DFT code, with steps from PET-MAD (95 atoms): 2,114 s on 8 vCPUs (Intel Xeon 6975P-C).", "tighter r²SCAN relaxations of the phases in our DFT code (95 atoms): 363 s on 8 vCPUs (AMD EPYC 9755).", "r²SCAN single points in our DFT code, with a search for lower electronic states (95 atoms): 839 s on 8 vCPUs (AMD EPYC 9755).", "the phases, bands and saddle relaxed again in PBEsol, in our DFT code, with steps from PET-MAD (95 atoms): 1,231 s on 8 vCPUs (AMD EPYC 9755).", "tighter PBEsol relaxations of the phases in our DFT code (95 atoms): 246 s on 8 vCPUs (AMD EPYC 9755).", "PBEsol single points in our DFT code, with a search for lower electronic states (95 atoms): 229 s on 8 vCPUs (AMD EPYC 9755).", "the phases, bands and saddle relaxed again in LDA, in our DFT code, with steps from PET-MAD (95 atoms): 2,079 s on 8 vCPUs (AMD EPYC 9755).", "tighter LDA relaxations of the phases in our DFT code (95 atoms): 176 s on 8 vCPUs (AMD EPYC 9755).", "LDA single points in our DFT code, with a search for lower electronic states (95 atoms): 216 s on 8 vCPUs (AMD EPYC 9755).", "HSE06 single points in our DFT code, with a search for lower electronic states (95 atoms): 68 s on one H100.", "r²SCAN+rVV10 single points in our DFT code, with a search for lower electronic states and Berry phases (95 atoms): 2,552 s on 8 vCPUs (AMD EPYC 9755).", "r²SCAN single points in our DFT code, with a search for lower electronic states and Berry phases (95 atoms): 2,278 s on 8 vCPUs (AMD EPYC 9755).", "PBEsol single points in our DFT code, with a search for lower electronic states and Berry phases (95 atoms): 659 s on 8 vCPUs (AMD EPYC 9755).", "LDA single points in our DFT code, with a search for lower electronic states and Berry phases (95 atoms): 601 s on 8 vCPUs (AMD EPYC 9755)."]}